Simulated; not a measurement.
{"formula": "Ti4HgGaN2", "space_group": "P-6m2", "property": "plasma frequency and Fermi velocity", "method": {"name": "r²SCAN", "program": "The DFT code and BoltzTraP2 26.3.1", "known_error": "In our tests on 28 metals, its plasma frequencies missed the measured ones by 13% in the median and were mostly too high, most of all in the magnets Fe and FeSn, at 1.7 and 2.6 times the measured."}, "notes": ["BoltzTraP2 interpolated the bands from 156 irreducible k-points. The sums over the Fermi surface are at 300 K, without spin–orbit coupling. The plasma frequency is Drude's, unscreened. All electrons are taken to have one mean free path λ, which isn't calculated. Correlations that make electrons heavier are left out."], "structure": {"cell": {"a": 3.04, "c": 13.502}, "sites": [["Ti", "2g", 0, 0, 0.3409], ["Ti", "2h", "1/3", "2/3", 0.1747], ["Hg", "1a", 0, 0, 0], ["Ga", "1d", "1/3", "2/3", 0.5], ["N", "2i", "2/3", "1/3", 0.256]], "relaxed_in": "r²SCAN", "starting_structure": "a calculated one from the Open Quantum Materials Database"}, "values": {"plasma_frequency_eV": 2.42, "rms_fermi_velocity_1e5_m_per_s": 2.48, "resistivity_times_mean_free_path_1e-16_ohm_m2": 25.2, "lowest_plasma_frequency_eV": 1.6, "highest_plasma_frequency_eV": 2.74, "resistivity_times_mean_free_path_along_best_axis_1e-16_ohm_m2": 20.3, "resistivity_times_mean_free_path_along_worst_axis_1e-16_ohm_m2": 49.0}, "ground_state": {"method": "r²SCAN", "program": "dft", "energy_above_hull_meV_per_atom": 4, "magnetic_order": "none"}, "notes_on_the_results": {"notes": ["The plasma frequency is 2.74 eV in the ab plane and 1.60 along c, with a root mean square of 2.42. On their own k-mesh, these sums have 0.49 states per eV and atom at the Fermi level.", "The resistivity times λ is 20.3 × 10⁻¹⁶ Ω m² in the ab plane and 49.0 along c, with a harmonic mean of 25.2."]}, "run_times": {"this_property": ["r²SCAN single point with band energies, 2 runs (8 atoms, 507 k-points): 9 s (bands at 81 k-points) and 13 s (bands at 156 k-points) on 4 vCPUs (AMD EPYC).", "r²SCAN single point with band energies (8 atoms, 507 k-points, bands at 320 k-points): 14 s on 16 vCPUs (Intel Xeon).", "BoltzTraP2, band interpolation and Boltzmann transport, 2 runs (8 atoms, 6 bands): 3 s (81 irreducible k-points) and 4 s (156 irreducible k-points) on 4 vCPUs (Intel Xeon).", "Together these used 5.7 vCPU-minutes."]}}